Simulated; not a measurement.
{"formula": "Ti5Ga4", "space_group": "P6_3/mcm", "property": "surface energy and work function", "of": {"face": "(0 0 0 1)", "terminations": ["2 Ti (out of Ti2Ga), with Ti3Ga3 at 1.36 Å beneath it as cut", "Ga (out of Ti2Ga), with Ti3Ga3 at 1.36 Å beneath it as cut"]}, "method": {"name": "r²SCAN on a slab", "program": "dft", "known_error": "In our r²SCAN tests on four faces of Fe and Ni, work functions were 0.25 to 1.0 eV too low, and Fe's mean surface energy matched measurement; other magnets' are untested."}, "notes": ["The slab was started in the crystal's magnetic order, and no other was tried at the face.", "The surface stress is rough: in our test on one face of a metal, it went from 0.8 to 1.9 N/m with the mesh and the thickness.", "The moments are sizes, for each element's outermost atoms, however deep those lie. Each is within a sphere whose radius is about 0.4 of its atom's shortest bond, so a change in that bond at the face changes the value by that alone.", "The cut shares one plane's atoms unevenly between the two sides, and a face that ends in a whole plane can have very different values.", "The cut breaks 28.2 Ti–Ga (2.58 to 2.82 Å), 26.4 Ti–Ti (2.71 to 3.49 Å) and 1.9 Ga–Ga (2.71 Å) bonds per nm², for the two new faces together.", "The slab's two sides differ, so its energy and stress are their means, and any pair of numbers is in the order of the terminations.", "The slab is bare and stoichiometric. A learned potential (PET-OMat) chose its cut and starting positions, from which r²SCAN relaxed it, with its middle held. A reconstruction may have been missed, and no other thickness was tried.", "The remaining notes are on the crystal's structure and ground state.", "r²SCAN can give a metal moments that are too large, or that the real one lacks, and can choose the wrong order."], "caution": "Some of these results are doubtful; see the notes after them.", "structure": {"cell": {"a": 7.831, "c": 5.423}, "sites": [["Ti", "4d", "1/3", "2/3", 0], ["Ti", "6g", 0.2807, 0, 0.25], ["Ga", "2b", 0, 0, 0], ["Ga", "6g", 0.6196, 0, 0.25]], "relaxed_in": "r²SCAN", "starting_structure": "a measured one from the Crystallography Open Database", "slab": {"atoms": 36, "thickness_A": 10.8, "surface_cell": {"a": 7.83, "b": 7.83, "gamma": 120.0}}}, "values": {"mean_surface_energy_J_per_m2": 1.89, "work_function_eV": [3.3, 4.38], "mean_tensile_surface_stress_averaged_over_directions_N_per_m": 1.2, "outer_atoms_move_out_from_slab_middle_A": [{"Ti": -0.16}, {"Ga": -0.03}], "moment_within_spheres_of_topmost_atoms_μB": [{"Ti": 1.2}, {"Ti": 0.39}], "their_moment_within_spheres_in_the_crystal_μB": [{"Ti": 0.65}, {"Ti": 0.16}]}, "ground_state": {"method": "r²SCAN", "program": "dft", "energy_above_hull_meV_per_atom": 18, "magnetic_order": "ferromagnetic", "kind_of_order_is_decided_in_this_method": false}, "notes_on_the_results": {"notes": ["Those differ slightly, which adds to the error of any difference between the runs, and can by itself fail a check.", "Another cut of this face gives 1.88 J/m², as the mean of its two sides.", "Another cut of this face, which the learned potential puts about as low or lower, wasn't calculated to the end or failed a check.", "The remaining notes are on the crystal's structure and ground state.", "The magnetic order is undecided, since the lowest states are too close to rank with confidence."]}, "run_times": {"this_property": ["The learned potential PET-OMat, first guess at the structure, which DFT may not use (18 atoms): 11 s on 4 vCPUs (Intel Xeon).", "The learned potential PET-OMat, screening and relaxations of candidate slabs, 4 runs: from 46 s (at most 96 atoms, 1 face) to 4.2 min (at most 96 atoms, 11 faces) on 16 vCPUs (AMD EPYC), summing to 7.1 min.", "r²SCAN relaxation in a fixed cell (36 atoms, 35 k-points, spin-polarised, cell with vacuum, 4 steps): 13 min on 16 vCPUs (AMD EPYC).", "r²SCAN single point, 10 runs (spin-polarised): from 20 s (18 atoms, 588 k-points) to 8.2 min (54 atoms, 42 k-points, cell with vacuum) on 16 vCPUs (AMD EPYC), summing to 33 min.", "r²SCAN relaxation in a fixed cell, 5 runs (spin-polarised, cell with vacuum): from 94 s (36 atoms, 25 k-points, 6 steps) to 9.6 min (54 atoms, 20 k-points, 7 steps) on 16 vCPUs (AMD EPYC), summing to 29 min.", "Together these used 22 vCPU-hours.", "These runs were for 6 cuts of its faces together."]}}